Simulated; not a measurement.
{"formula": "CuGaS2", "space_group": "I-42d", "property": "point defect", "of": {"defect": "S on Ga's site"}, "method": {"name": "r²SCAN supercell at one k-point, searched from several starting structures in PBEsol, corrected for its size, and set against HSE06's band edges", "program": "VASP 6.6.1, with our DFT code for the band edges and the permittivity, and pydefect 0.10.1 for the correction", "known_error": "This sort of defect wasn't checked systematically, but donors' levels deeper than 0.1 eV were 0.4 eV from measured ones on average, and anion vacancies' 0.6 eV; formation energies were 0.5 eV off for Schottky and Frenkel pairs, nearly all in halides, and a like calculation of neutral oxygen vacancies was 0.8 eV off."}, "notes": ["Charges from +3 to −3 were calculated, in a supercell of 48 atoms whose images lie 9.9 Å apart. There, at one mean-value k-point, away from Γ, VASP relaxed 22 defect structures with PBEsol, and then, with r²SCAN, the best at each charge that the defect held. A relaxation stops, often at its first step in the second functional, once it is predicted to gain under 4 meV more in the first or 8 meV in the second, and that gain is counted. One that runs out of steps may have up to 50 meV left. The size correction (after Kumagai and Oba) uses a static permittivity of 9.5 to 10.2 by axis.", "The remaining notes are on the crystal's structure and ground state.", "r²SCAN puts Cu's and Ag's filled d levels too high, so such a compound's gap is typically 0.6 to 1.1 eV too narrow, and can close."], "caution": "Some of these results are doubtful; see the notes after them.", "values": {"host_band_gap_eV": 2.15, "stable_charges": null, "transition_levels": [{"charges": "+1/0", "above_valence_band_eV": null, "below_conduction_band_eV": null}, {"charges": "0/-1", "above_valence_band_eV": null, "below_conduction_band_eV": null}, {"charges": "-1/-2", "above_valence_band_eV": null, "below_conduction_band_eV": null}, {"charges": "-2/-3", "above_valence_band_eV": null, "below_conduction_band_eV": null}], "formation_energy_with_fermi_level_at_valence_band_top_eV": {"+1": null, "0": null, "-1": 3.2, "-2": null, "-3": 6.88}, "formation_energy_with_fermi_level_in_mid_gap_eV": 2.13, "growth_for_these_energies": {"favours_the_defect": "most", "chemical_potentials_from_elements_at_0_K_eV": {"S": 0.0, "Ga": -2.19}, "in_equilibrium_with": ["elemental S", "solid Cu₂GaS₃ from Alexandria"]}, "opposite_growth": {"chemical_potentials_from_elements_at_0_K_eV": {"S": -1.25, "Ga": -0.3}, "in_equilibrium_with": ["solid Cu₃Ga from the Materials Project", "solid GaS from the Materials Project"], "adds_to_formation_energy_eV": 3.14}, "unpaired_electrons": {"+1": 0, "0": 1, "-1": 0, "-2": 1, "-3": 0}}, "structure": {"cell": {"a": 5.319, "c": 10.511}, "sites": [["Cu", "4a", 0, 0, 0], ["Ga", "4b", 0, 0, 0.5], ["S", "8d", 0.25, 0.25, 0.125]], "relaxed_in": "r²SCAN", "starting_structure": "a measured one from the Crystallography Open Database"}, "ground_state": {"method": "r²SCAN", "program": "our DFT code", "energy_above_hull_meV_per_atom": 0, "magnetic_order": "none"}, "notes_on_the_results": {"notes": ["Aligned by the mean electrostatic potential, HSE06's valence-band top lies 0.71 eV below r²SCAN's, and its conduction-band bottom 0.18 eV above r²SCAN's, whose gap is 1.25 eV with the supercell's settings. Unless it is said below, a deep level stays put while those edges move, so its depth changes by that edge's shift.", "At a charge of +1, it has 3 S at 2.17 to 2.47 Å, where Ga had 4 S at 2.29 Å, and lies 0.4 Å off the site. At a charge of 0, with one unpaired electron and 58% of the atoms' spin on two S and two Cu, it has 3 S at 2.20 to 2.43 Å, where Ga had 4 S at 2.29 Å, and lies 0.7 Å off the site. At a charge of −1, it has 3 S at 2.21 to 2.44 Å, where Ga had 4 S at 2.29 Å, and lies 0.8 Å off the site. At a charge of −2, with one unpaired electron and 42% of the atoms' spin on one S and one Cu, it has 2 S at 2.16 to 2.57 Å and 1 Ga at 2.42 Å, where Ga had 4 S at 2.29 Å, and lies 1.3 Å off the site, and one S atom has moved 0.8 Å away from the defect's site. At a charge of −3, it has 2 S at 2.24 to 2.50 Å and 1 Ga at 2.33 Å, where Ga had 4 S at 2.29 Å, and lies 1.4 Å off the site, and one S atom has moved 0.8 Å away from the defect's site.", "The following capture's numbers are only for information, and aren't settled, since the energy of one of its two charges isn't. At a charge of 0 the defect can capture an electron from the conduction-band bottom, which frees 1.11 eV. The atoms then move, by 1.7 amu^½ Å in mass-weighted distance, and give 0.12 eV to phonons, so the emission peaks at 0.99 eV. Of that relaxation, 0.05 eV is the correction for the cell's size, mostly for the ions' polarisation beyond it. The motion and its forces are only those within the cell. They relax too little within the cell for the phonons' energy to be told from noise, but by a classical estimate the band is 0.19 eV wide at half its height at 300 K. As it came, that energy is 33 meV, for a Huang–Rhys factor of 3.8, which is only for information. The two states' parabolas cross 2.0 eV up, which is the classical barrier to capture without light. Any error in HSE06's gap passes into these energies. With so little relaxation the barrier can't be told from noise either. In our tests in GaN, this method's emission peaks were 0.15 to 0.9 eV too low.", "This method gives each carrier all of its band edge's move from r²SCAN to HSE06, or none of it, though a carrier may really take a part. Carriers that several atoms near the defect share are given none, which may leave the calculated state too low at a charge of +1, 0 and −2. So the energy at a charge of +1, 0 or −2 turns on that, and isn't settled. That leaves the list of stable charges and the levels (+1/0), (0/−1), (−1/−2) and (−2/−3) unsettled.", "These further numbers aren't settled. At a charge of 0 the search for a trapped hole found one that is bound by 0.69 eV, but only 23% of it lies on its leading atom. The distortion that traps the hole costs 0.14 eV, so that its light would peak at 1.31 eV.", "These numbers aren't settled, and are only for information. The charges that came out stable are +1, 0, −1, −2 and −3. With the Fermi level at the valence-band top, the formation energy came out at 1.76 eV at a charge of +1, 2.17 eV at 0 and 4.81 eV at −2. Counted from the valence-band top, the runs put the level (+1/0) at 0.41 eV, the level (0/−1) at 1.03 eV, the level (−1/−2) at 1.61 eV and the level (−2/−3) at 2.06 eV.", "The size correction reaches 1.9 eV, so the energy at a charge of −3 is less sure. Only the nearest neighbours are listed, so longer bonds may be left out."]}, "run_times": {"this_property": ["Our DFT code, r²SCAN single point (8 atoms, 75 k-points): 6 s on 4 vCPUs (AMD EPYC).", "Our DFT code, HSE06 single point (8 atoms, 5×5×5 k-mesh): 29 s on 16 vCPUs (AMD EPYC).", "Our DFT code, r²SCAN single point with band energies (8 atoms, 147 k-points, bands at 4 k-points): 5 s on 4 vCPUs (AMD EPYC).", "Our DFT code, r²SCAN DFPT Γ-point phonons, permittivity and Born charges with their ground state (8 atoms, 147 k-points, 147-point k-mesh for the density and further k-points of its own for the field's response): 31 s on 16 vCPUs (AMD EPYC).", "pydefect, finite-size charge corrections, 32 runs: 2 to 4 s each on 4 vCPUs, summing to 75 s.", "Its runs, timed or not, include those on the perfect crystal, and any on an element, but not those behind its hull of competing phases."]}}